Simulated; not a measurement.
{"series": "Core levels of the products of the adsorption of N2O on H-ended (100) faces", "what_changes": "the semiconductor", "about": "These values are gathered from the members' own records, and the series may have further members that aren't given here. A pair of members is compared in the methods that have both. The methods disagree on it if two put it in opposite orders, each by more than any stated margin, and it's otherwise too close to tell if one is within that margin. Signs are counted likewise. A percentage is null where the mean size is within the margin. Agreement between methods doesn't show that they're right.", "quantities": [{"quantity": "O 1s binding energy from the clean face's vacuum level, in eV", "methods_and_checks": ["Plane-wave PAW DFT in VASP 6.6.1, as the difference of total energies with and without a core hole, corrected on a surface for the hole's periodic images. Each functional takes the same structure, which r²SCAN+rVV10 in our DFT code relaxed, mostly from a learned potential's proposal. Each element's binding energies are tied to one measured line, so the functionals' agreement on their size shows little, and it's their changes between members that test them. The runs have a frozen core, and on our test molecules r²SCAN's 2p shifts of Al, Si, P and S were on average 6 to 7% larger than all-electron PySCF's, by up to 0.6 eV, and some metals' were off by as large a share or more. A small shift whose initial- and final-state parts nearly cancel can be off by a larger one. A member with unlike atoms of an element gives the sort that its note names. Unless the quantity names an element, that atom can be of another element from one member to the next, as the one that binds comes first. Outside metals each face has its own zero, its vacuum level, so a change of binding energy between faces includes that of their potentials, and spectra wouldn't show it as it stands. Members can differ in their site and coverage, and their own records have the known errors."], "members": [{"member": "Si(100)-(2×1), with one H on each dimer atom", "note": "1s of O, bonded to 2 Si of the surface", "r²SCAN": 535.99, "HSE06": 535.9, "PBEsol": 536.03}, {"member": "Si₀.₅Ge₀.₅(100)-(2×1), with one H on each dimer atom", "note": "1s of O, bonded to 2 Si of the surface", "r²SCAN": 535.86, "HSE06": 535.75, "PBEsol": 535.88}], "agreement": {"margin": 0.1, "all methods": {"on_each_member's_sign": {"agree": 2, "disagree": 0}, "on_each_pair's_order": {"agree": 1, "disagree": 0}}, "HSE06 against r²SCAN": {"on_each_member's_sign": {"agree": 2, "disagree": 0}, "on_each_pair's_order": {"agree": 1, "disagree": 0}, "mean_difference": -0.1, "mean_absolute_difference_as_percent_of_the_mean_size": 0.0, "mean_absolute_difference_in_changes_between_members_as_percent_of_their_mean_size": 15.4}, "PBEsol against r²SCAN": {"on_each_member's_sign": {"agree": 2, "disagree": 0}, "on_each_pair's_order": {"agree": 1, "disagree": 0}, "mean_difference": 0.03, "mean_absolute_difference_as_percent_of_the_mean_size": 0.0, "mean_absolute_difference_in_changes_between_members_as_percent_of_their_mean_size": 15.4}}}, {"quantity": "shift from free N2O's O bonded to N, in eV", "methods_and_checks": ["Plane-wave PAW DFT in VASP 6.6.1, as the difference of total energies with and without a core hole, corrected on a surface for the hole's periodic images. Each functional takes the same structure, which r²SCAN+rVV10 in our DFT code relaxed, mostly from a learned potential's proposal. Each element's binding energies are tied to one measured line, so the functionals' agreement on their size shows little, and it's their changes between members that test them. The runs have a frozen core, and on our test molecules r²SCAN's 2p shifts of Al, Si, P and S were on average 6 to 7% larger than all-electron PySCF's, by up to 0.6 eV, and some metals' were off by as large a share or more. A small shift whose initial- and final-state parts nearly cancel can be off by a larger one. A member with unlike atoms of an element gives the sort that its note names. Unless the quantity names an element, that atom can be of another element from one member to the next, as the one that binds comes first. Outside metals each face has its own zero, its vacuum level, so a change of binding energy between faces includes that of their potentials, and spectra wouldn't show it as it stands. Members can differ in their site and coverage, and their own records have the known errors."], "members": [{"member": "Si(100)-(2×1), with one H on each dimer atom", "note": "1s of O, bonded to 2 Si of the surface; counted from free N2O's O bonded to N", "r²SCAN": -5.81, "HSE06": -5.78, "PBEsol": -5.79}, {"member": "Si₀.₅Ge₀.₅(100)-(2×1), with one H on each dimer atom", "note": "1s of O, bonded to 2 Si of the surface; counted from free N2O's O bonded to N", "r²SCAN": -5.95, "HSE06": -5.94, "PBEsol": -5.94}], "agreement": {"margin": 0.1, "all methods": {"on_each_member's_sign": {"agree": 2, "disagree": 0}, "on_each_pair's_order": {"agree": 1, "disagree": 0}}, "HSE06 against r²SCAN": {"on_each_member's_sign": {"agree": 2, "disagree": 0}, "on_each_pair's_order": {"agree": 1, "disagree": 0}, "mean_difference": 0.02, "mean_absolute_difference_as_percent_of_the_mean_size": 0.3, "mean_absolute_difference_in_changes_between_members_as_percent_of_their_mean_size": 14.3}, "PBEsol against r²SCAN": {"on_each_member's_sign": {"agree": 2, "disagree": 0}, "on_each_pair's_order": {"agree": 1, "disagree": 0}, "mean_difference": 0.015, "mean_absolute_difference_as_percent_of_the_mean_size": 0.3, "mean_absolute_difference_in_changes_between_members_as_percent_of_their_mean_size": 7.1}}}, {"quantity": "N 1s binding energy from the clean face's vacuum level, in eV", "methods_and_checks": ["Plane-wave PAW DFT in VASP 6.6.1, as the difference of total energies with and without a core hole, corrected on a surface for the hole's periodic images. Each functional takes the same structure, which r²SCAN+rVV10 in our DFT code relaxed, mostly from a learned potential's proposal. Each element's binding energies are tied to one measured line, so the functionals' agreement on their size shows little, and it's their changes between members that test them. The runs have a frozen core, and on our test molecules r²SCAN's 2p shifts of Al, Si, P and S were on average 6 to 7% larger than all-electron PySCF's, by up to 0.6 eV, and some metals' were off by as large a share or more. A small shift whose initial- and final-state parts nearly cancel can be off by a larger one. A member with unlike atoms of an element gives the sort that its note names. Unless the quantity names an element, that atom can be of another element from one member to the next, as the one that binds comes first. Outside metals each face has its own zero, its vacuum level, so a change of binding energy between faces includes that of their potentials, and spectra wouldn't show it as it stands. Members can differ in their site and coverage, and their own records have the known errors."], "members": [{"member": "Si(100)-(2×1), with one H on each dimer atom", "note": "1s of N in N2 (which has no bond to the surface), bonded to N; its own record has a doubt. Its energy was slow to settle, probably as electrons drifted into a level that the hole pulls down, so every functional's value may include some or all of that transfer.", "r²SCAN": 405.94, "HSE06": 406.47, "PBEsol": 405.86}, {"member": "Si₀.₅Ge₀.₅(100)-(2×1), with one H on each dimer atom", "note": "1s of N in N2 (which has no bond to the surface), bonded to N; its own record has a doubt. Its energy was slow to settle, probably as electrons drifted into a level that the hole pulls down, so every functional's value may include some or all of that transfer.", "r²SCAN": 405.79, "HSE06": 406.28, "PBEsol": 405.71}], "agreement": {"margin": 0.1, "all methods": {"on_each_member's_sign": {"agree": 2, "disagree": 0}, "on_each_pair's_order": {"agree": 1, "disagree": 0}}, "HSE06 against r²SCAN": {"on_each_member's_sign": {"agree": 2, "disagree": 0}, "on_each_pair's_order": {"agree": 1, "disagree": 0}, "mean_difference": 0.51, "mean_absolute_difference_as_percent_of_the_mean_size": 0.1, "mean_absolute_difference_in_changes_between_members_as_percent_of_their_mean_size": 26.7}, "PBEsol against r²SCAN": {"on_each_member's_sign": {"agree": 2, "disagree": 0}, "on_each_pair's_order": {"agree": 1, "disagree": 0}, "mean_difference": -0.08, "mean_absolute_difference_as_percent_of_the_mean_size": 0.0, "mean_absolute_difference_in_changes_between_members_as_percent_of_their_mean_size": 0.0}}}, {"quantity": "shift from free N2O's N bonded to N, in eV", "methods_and_checks": ["Plane-wave PAW DFT in VASP 6.6.1, as the difference of total energies with and without a core hole, corrected on a surface for the hole's periodic images. Each functional takes the same structure, which r²SCAN+rVV10 in our DFT code relaxed, mostly from a learned potential's proposal. Each element's binding energies are tied to one measured line, so the functionals' agreement on their size shows little, and it's their changes between members that test them. The runs have a frozen core, and on our test molecules r²SCAN's 2p shifts of Al, Si, P and S were on average 6 to 7% larger than all-electron PySCF's, by up to 0.6 eV, and some metals' were off by as large a share or more. A small shift whose initial- and final-state parts nearly cancel can be off by a larger one. A member with unlike atoms of an element gives the sort that its note names. Unless the quantity names an element, that atom can be of another element from one member to the next, as the one that binds comes first. Outside metals each face has its own zero, its vacuum level, so a change of binding energy between faces includes that of their potentials, and spectra wouldn't show it as it stands. Members can differ in their site and coverage, and their own records have the known errors."], "members": [{"member": "Si(100)-(2×1), with one H on each dimer atom", "note": "1s of N in N2 (which has no bond to the surface), bonded to N; counted from free N2O's N bonded to N; its own record has a doubt. Its energy was slow to settle, probably as electrons drifted into a level that the hole pulls down, so every functional's value may include some or all of that transfer.", "r²SCAN": -2.58, "HSE06": -2.26, "PBEsol": -2.6}, {"member": "Si₀.₅Ge₀.₅(100)-(2×1), with one H on each dimer atom", "note": "1s of N in N2 (which has no bond to the surface), bonded to N; counted from free N2O's N bonded to N; its own record has a doubt. Its energy was slow to settle, probably as electrons drifted into a level that the hole pulls down, so every functional's value may include some or all of that transfer.", "r²SCAN": -2.73, "HSE06": -2.45, "PBEsol": -2.76}], "agreement": {"margin": 0.1, "all methods": {"on_each_member's_sign": {"agree": 2, "disagree": 0}, "on_each_pair's_order": {"agree": 1, "disagree": 0}}, "HSE06 against r²SCAN": {"on_each_member's_sign": {"agree": 2, "disagree": 0}, "on_each_pair's_order": {"agree": 1, "disagree": 0}, "mean_difference": 0.3, "mean_absolute_difference_as_percent_of_the_mean_size": 11.3, "mean_absolute_difference_in_changes_between_members_as_percent_of_their_mean_size": 26.7}, "PBEsol against r²SCAN": {"on_each_member's_sign": {"agree": 2, "disagree": 0}, "on_each_pair's_order": {"agree": 1, "disagree": 0}, "mean_difference": -0.025, "mean_absolute_difference_as_percent_of_the_mean_size": 0.9, "mean_absolute_difference_in_changes_between_members_as_percent_of_their_mean_size": 6.7}}}, {"quantity": "shift from the substrate's own line, of a surface atom that the species has changed, in eV", "methods_and_checks": ["Plane-wave PAW DFT in VASP 6.6.1, as the difference of total energies with and without a core hole, corrected on a surface for the hole's periodic images. Each functional takes the same structure, which r²SCAN+rVV10 in our DFT code relaxed, mostly from a learned potential's proposal. Each element's binding energies are tied to one measured line, so the functionals' agreement on their size shows little, and it's their changes between members that test them. The runs have a frozen core, and on our test molecules r²SCAN's 2p shifts of Al, Si, P and S were on average 6 to 7% larger than all-electron PySCF's, by up to 0.6 eV, and some metals' were off by as large a share or more. A small shift whose initial- and final-state parts nearly cancel can be off by a larger one. A member with unlike atoms of an element gives the sort that its note names. Unless the quantity names an element, that atom can be of another element from one member to the next, as the one that binds comes first. Outside metals each face has its own zero, its vacuum level, so a change of binding energy between faces includes that of their potentials, and spectra wouldn't show it as it stands. Members can differ in their site and coverage, and their own records have the known errors."], "members": [{"member": "Si(100)-(2×1), with one H on each dimer atom", "note": "2p3/2 of surface Si bonded to H and 2 Si, and to O of the species", "r²SCAN": 1.19, "HSE06": 1.16, "PBEsol": 1.04}, {"member": "Si₀.₅Ge₀.₅(100)-(2×1), with one H on each dimer atom", "note": "2p3/2 of surface Si bonded to H and 2 Ge, and to O of the species", "r²SCAN": 1.09, "HSE06": 1.06, "PBEsol": 0.95}], "agreement": {"margin": 0.1, "all methods": {"on_each_member's_sign": {"agree": 2, "disagree": 0}, "on_each_pair's_order": {"agree": 0, "disagree": 0, "too_close_to_tell": 1}}, "HSE06 against r²SCAN": {"on_each_member's_sign": {"agree": 2, "disagree": 0}, "on_each_pair's_order": {"agree": 0, "disagree": 0, "too_close_to_tell": 1}, "mean_difference": -0.03, "mean_absolute_difference_as_percent_of_the_mean_size": 2.6, "mean_absolute_difference_in_changes_between_members_as_percent_of_their_mean_size": null}, "PBEsol against r²SCAN": {"on_each_member's_sign": {"agree": 2, "disagree": 0}, "on_each_pair's_order": {"agree": 0, "disagree": 0, "too_close_to_tell": 1}, "mean_difference": -0.145, "mean_absolute_difference_as_percent_of_the_mean_size": 12.7, "mean_absolute_difference_in_changes_between_members_as_percent_of_their_mean_size": null}}}]}